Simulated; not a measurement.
{"formula": "InNbO4", "space_group": "P2/c", "property": "core-level binding energy in X-ray photoemission", "of": {"line": "O 1s"}, "method": {"name": "HSE06 without the valence electrons' spin–orbit coupling, with a core electron taken out of one atom in a supercell of 48 atoms, and the valence electrons relaxed (ΔSCF)", "program": "dft", "known_error": "In our tests without moments, this calculation in HSE06 missed 25 measured lines of B to Ti by 0.45 eV on average, mostly on the low side."}, "notes": ["The hole leaves the supercell charged. The DFT code adds 0.52 eV for its periodic images, with the electrons' permittivity of 4.6 to 5.1 that it gives in r²SCAN.", "Counted from the valence band's top, an energy tells as much of that top as of the atom's charge, and a spectrum that is counted from the Fermi level would lie higher.", "The sites of O are numbered as the structure lists them, and a value without a site is the mean over its atoms.", "The energies are the calculation's own, with no measured line to set their scale. In the supercell, the DFT code's search for a lower state of the electrons was off. Satellites, vibrations and surfaces are left out.", "The remaining notes are on the crystal's structure and ground state.", "In a wide-gap oxide of Ti, V, Nb, Ta, Mo or W, the gap in r²SCAN is typically 0 to 15% below the measured edge of absorption, by our tests."], "values": {"binding_energy_from_the_valence_band_top_eV": 526.34, "binding_energy_from_the_valence_band_top_by_site_eV": {"O1": 526.38, "O2": 526.3}, "counted_from": "the valence band's top"}, "structure": {"cell": {"a": 4.858, "b": 5.798, "c": 5.153, "beta": 91.02}, "sites": [["In", "2e", 0, 0.1811, 0.25], ["Nb", "2f", 0.5, 0.6782, 0.25], ["O", "4g", 0.2403, 0.1188, 0.5985], ["O", "4g", 0.2851, 0.3974, 0.0615]], "relaxed_in": "r²SCAN", "starting_structure": "a measured one from the Crystallography Open Database"}, "ground_state": {"method": "r²SCAN", "program": "dft", "energy_above_hull_meV_per_atom": 0, "magnetic_order": "none"}, "notes_on_the_results": {"notes": ["The same calculation in plain r²SCAN gives a mean of 527.74 eV. Part of that difference is the core's own, and alike in all of the element's crystals."]}, "run_times": {"this_property": ["HSE06 single point (12 atoms, 32 k-points): 16 s on 16 vCPUs (Intel Xeon).", "r²SCAN DFPT permittivity and Born charges with their ground state (12 atoms, 72 k-points, further k-points of its own for the field's response): 17 s on 4 vCPUs (Intel Xeon 6975P-C).", "pydefect, image-charge correction: 1 s on 4 vCPUs (Intel Xeon).", "HSE06 ΔSCF core-level binding energy from a ground state and a spin-polarised core-hole run, 2 runs (48 atoms, 2×2×2 k-mesh): 16 min each on 16 vCPUs (AMD EPYC).", "r²SCAN single point (12 atoms, 32 k-points): 14 s on 4 vCPUs (Intel Xeon).", "r²SCAN ΔSCF core-level binding energy from a ground state and a spin-polarised core-hole run, 2 runs (48 atoms, 2×2×2 k-mesh): 43 s each on 16 vCPUs (AMD EPYC).", "Together these used 9.0 vCPU-hours."]}}